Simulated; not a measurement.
{"material": "an amorphous solid of 20.3% PbO, 5.2% Bi₂O₃, 4.9% Al₂O₃, 69.6% SiO₂ by moles", "nominal_atomic_percent": {"Al": 3.27, "Bi": 3.44, "O": 63.29, "Pb": 6.77, "Si": 23.22}, "how_its_cells_were_made": "The learned potential PET-MAD-S 1.6 cooled 6 melts of about 99 atoms (starting temperature 4000 to 4200 K) at 88 to 93 K/ps, with its pressure corrected to DFT's, to 45% of their starting temperature, and then to 300 K in a few ps. VASP, in r²SCAN+rVV10 without spin, then relaxed each glass's atoms and volume at 0 K. Springs kept the hot anions from pairing. So fast a quench leaves more disorder than a real glass has, and the composition may really crystallise or unmix.", "cells": 6, "density": {"method": "The volume that VASP's r²SCAN+rVV10 gave after the learned potential's quench.", "known_error": "It was 4% from the measured density (root mean square) in 45 oxide glasses and dense films.", "g_per_cm3": 4.27}, "thermal_conductivity": {"method": "Calculated by the harmonic theory of Allen and Feldman, in r²SCAN+rVV10 without spin, by our plane-wave PAW DFT code. That relaxed each cell's atoms again at its volume, to 0.003 eV/Å, and found its force constants by perturbation theory, at 500 eV and Γ. They were interpolated to 4×4×4 wavevectors, with the long-ranged forces of the Born charges. A mode's diffusivity sums its couplings to the others by the heat flux, and we gave that sum's delta function a Gaussian's standard deviation of 1.3 to 1.4 meV, which is four spacings of the lower half of the modes. The modes have Bose–Einstein statistics, and the structure is frozen at every temperature. Anharmonicity, the long free paths of sound waves, any electrons' heat and a film's interfaces are left out.", "known_error": "It usually reads low, and it failed its check on films. For about 55 bulk oxide glasses at room temperature, it gave a median 0.8 of the measured value, and 0.65 to 1.1 for eight in ten. About a quarter of those were measured as diffusivities, which we multiplied by our own heat capacities. For 19 oxide and nitride films the median was 0.8 too, but that range was 0.5 to 1.6, and it predicted the changes between one laboratory's films no better than assuming none. In–Zn and In–Ga–Zn oxides read 0.45 to 0.75, and no oxide of Hf or Zr could be checked. Other temperatures are nearly unchecked, and the cold values can be much lower still, as Si₃N₄'s was at 100 K.", "numerical_tests": "In tests on three to fourteen oxide cells each, other k-points, a higher cutoff or HSE06 moved the value at 300 K by under 2%. Twice the atoms moved Al₂O₃'s by 2%, and SiO₂'s by −1 ± 8%. VASP's force constants, with our own sum, agreed within 3% in two cells.", "cautions": ["Some of these results are doubtful; see the notes after them."], "at_300_k_w_per_m_k": 0.617, "its_standard_error_over_the_cells": 0.02, "by_cell_at_300_k_w_per_m_k": {"1": 0.595, "2": 0.635, "3": 0.607, "4": 0.533, "5": 0.663, "6": 0.67}, "thermal_diffusivity_at_300_k_mm2_per_s": 0.342, "by_temperature_w_per_m_k": {"100 K": 0.318, "150 K": 0.432, "200 K": 0.514, "250 K": 0.573, "300 K": 0.617, "400 K": 0.678, "500 K": 0.716, "600 K": 0.74}, "notes_on_the_results": {"cautions": ["In cells 5 and 6, some interpolated modes away from Γ are imaginary, and are left out."]}}, "minimum_thermal_conductivity": {"method": "Cahill and Pohl's formula, for comparison, with the speeds of sound from Voigt's averages of VASP's r²SCAN+rVV10 elastic constants. For those a learned potential proposed how the ions follow a strain.", "known_error": "For about 75 oxides and nitrides, the value at 300 K was a median 1.0 times the measured one, and 0.7 to 1.6 for eight in ten. Such cells' Young's moduli average about a fifth under the measured ones, so the speeds are probably a tenth low.", "longitudinal_and_transverse_speeds_km_per_s": [3.89, 2.24], "at_300_k_w_per_m_k": 0.72, "at_high_temperature_w_per_m_k": 0.77}, "thermodynamics": {"method": "Our harmonic sums over the same r²SCAN+rVV10 modes of our DFT code, at constant volume.", "known_error": "They weren't checked against measurements. They leave out anharmonicity, expansion, the glass transition and the configurational entropy.", "heat_capacity_j_per_g_k": {"100 K": 0.184, "150 K": 0.263, "200 K": 0.327, "250 K": 0.38, "300 K": 0.423, "400 K": 0.488, "500 K": 0.531, "600 K": 0.56}, "vibrational_entropy_at_300_k_j_per_k_and_mole_of_atoms": 18.6, "zero_point_energy_mev_per_atom": 89.5}, "vibrations": {"method": "Our sums over the same harmonic r²SCAN+rVV10 modes and Allen–Feldman diffusivities of our DFT code, with the cells pooled. A participation ratio is 1 where all atoms share a mode's energy equally.", "known_error": "They weren't checked against measurements. In four cells of various glasses, VASP's wavenumbers agreed within about 5 cm⁻¹ (root mean square). So small a cell describes the lowest band poorly, and overstates a localised mode's participation ratio.", "columns": ["per cent of the modes", "their mean diffusivity in mm²/s", "per cent of the conductivity at 300 K", "their mean participation ratio at Γ", "per cent of the infrared intensity at Γ, by the Born charges of every cell"], "by_wavenumber_per_cm": {"0 to 100": [12.6, 0.412, 23.1, 0.17, 1.0], "100 to 200": [13.1, 0.426, 24.0, 0.43, 2.5], "200 to 300": [11.7, 0.398, 18.5, 0.41, 2.5], "300 to 400": [12.2, 0.338, 14.7, 0.43, 5.0], "400 to 500": [11.6, 0.284, 10.2, 0.4, 11.4], "500 to 600": [5.9, 0.186, 2.9, 0.28, 4.7], "600 to 700": [4.9, 0.212, 2.2, 0.28, 4.3], "700 to 800": [5.7, 0.177, 1.7, 0.24, 5.2], "800 to 900": [3.9, 0.076, 0.4, 0.1, 8.9], "900 to 1000": [6.2, 0.126, 0.8, 0.12, 21.2], "1000 to 1100": [7.3, 0.197, 1.1, 0.17, 23.3], "1100 to 1200": [4.3, 0.196, 0.5, 0.11, 9.1], "1200 to 1300": [0.4, 0.102, 0.0, 0.03, 0.9]}}, "dielectric_response": {"method": "Perturbation theory in r²SCAN+rVV10 by our DFT code, on a shifted 2×2×2 mesh, with the ions' part from the harmonic modes at Γ. One soft mode can dominate that part in a cell, so these are medians over every cell.", "known_error": "These weren't themselves checked against measurements. In 356 oxide cells both constants were a median 2% above those of a method in VASP, whose static constant erred by about 25% against measured oxides. That one was 1.6 to 1.8 times too high for five of nine films with much La or Zr, and only 0.4 to 0.6 of the four highest measured constants, those of Nb₂O₅, SrTa₂O₆, LaLuO₃ and a bismuth borate.", "electronic_dielectric_constant": 2.86, "static_dielectric_constant": 8.3, "mean_born_charges_e": {"Al": 2.79, "Bi": 3.43, "O": -1.83, "Pb": 2.74, "Si": 3.29}}, "run_times": ["r²SCAN+rVV10 relaxation, perturbation theory with a field and Allen–Feldman sums in our DFT code, 6 runs (98 to 101 atoms): 496 to 627 s each on 16 vCPUs (AMD EPYC, Intel Xeon)."]}